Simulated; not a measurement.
{"formula": "TaW2Mo", "space_group": "F-43m", "property": "orbital make-up of the electronic states", "method": {"name": "r²SCAN, with Löwdin's projections of the states", "program": "our DFT code", "known_error": "In our tests on 61 crystals, our DFT code and VASP agreed within 0.05 eV on a centre and 1 point on a share nine times in ten, but another choice of orbitals often changes a share by 10 to 60% of itself, and typically moves a centre by 0.1 eV, or by 0.3 for an early metal's d and 0.7 for a metal's p."}, "notes": ["Our DFT code projects the states on free atoms' orbitals, made orthogonal by Löwdin's method, and our own script averages over energy, so counts and shares are approximate.", "A shell's centre is the mean energy of the middle 80% of its filled states, over all its element's atoms, and its marks are the means around their 10% and 90% points. Its count includes its share of the bonds, so a formally empty shell has one too.", "Energies are from the Fermi level, and states are counted down to −17 eV. A shell may have gaps between its marks, so its centre is a mean and needn't be a level. Weight in a distant band can pull a mark far out, and the centre too.", "Densities of states are of both spins, and are converged to about 5%, except beside narrow peaks and in dips. Those at the Fermi level are averaged over about 0.1 eV, so beside a steep edge they take in its tail.", "The rest of the states lies in shells that aren't named, such as most elements' outer s, or in no orbital, as between the atoms. Most metals' empty p shells aren't projected on, so their neighbours' counts and shares take in part of that weight.", "These states are calculated without spin–orbit coupling, which would split Ta 5d and W 5d."], "structure": {"cell": {"a": 6.381}, "sites": [["Ta", "4a", 0, 0, 0], ["W", "4b", 0.5, 0.5, 0.5], ["W", "4c", 0.25, 0.25, 0.25], ["Mo", "4d", 0.75, 0.75, 0.75]], "relaxed_in": "r²SCAN", "starting_structure": "a calculated one from the Open Quantum Materials Database"}, "values": {"filled_shells": {"Ta 5d": {"electrons_per_atom": 4.0, "centre_eV": -2.47, "lower_mark_eV": -4.7, "upper_mark_eV": -0.8}, "W 5d": {"electrons_per_atom": 4.9, "centre_eV": -2.6, "lower_mark_eV": -4.6, "upper_mark_eV": -0.9}, "Mo 4d": {"electrons_per_atom": 5.3, "centre_eV": -2.51, "lower_mark_eV": -4.7, "upper_mark_eV": -0.8}}, "states_at_the_fermi_level_per_eV_per_atom": 0.44, "mean_states_per_eV_per_atom_in_ranges_from_the_fermi_level": {"−1.5 to 0 eV": 0.98, "−0.3 to 0 eV": 0.44, "0 to 0.3 eV": 0.35, "0 to 1.5 eV": 0.46}, "shares_at_the_fermi_level_percent": {"W 5d": 40, "Mo 4d": 26, "Ta 5d": 14, "the rest": 21}, "states_at_the_fermi_level_per_eV_per_atom_of_its_element": {"Ta 5d": 0.24, "W 5d": 0.35, "Mo 4d": 0.45}}, "ground_state": {"method": "r²SCAN", "program": "our DFT code", "energy_above_hull_meV_per_atom": 11, "magnetic_order": "none"}, "notes_on_the_results": {"notes": ["Within 1.5 eV of the Fermi level the density of states, per eV and atom and averaged over about 0.1 eV, is highest (1.57) at −1.35 eV. It stays above half of that from −2.98 to −0.58 eV, which reaches beyond those 1.5 eV. Within 1.5 eV of the Fermi level it is lowest (0.28) at +0.35 eV.", "The remaining notes are on the crystal's structure and ground state.", "Another structure of this formula, one from Alexandria in space group Immm, lies 5 meV per atom below the crystal."]}, "run_times": {"this_property": ["Our DFT code, r²SCAN single point with density of states (4 atoms, 10×10×10 k-mesh, 18×18×18 k-mesh for the density of states): 36 s on 4 vCPUs (Intel Xeon)."]}}